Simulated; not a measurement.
{"formula": "Ag5Au3S4", "space_group": "P1", "property": "effective masses", "method": {"name": "r²SCAN without spin–orbit coupling or phonons, as the bare bands' conductivity masses, averaged over each edge's carriers at 300 K", "program": "The DFT code and BoltzTraP2 26.3.1", "known_error": "In our tests against HSE06 with spin–orbit coupling, r²SCAN's mean masses were 8% off for the electrons of 12 semiconductors and 13% off for the holes of nine, which were mostly too light."}, "notes": ["A carrier's mass is the harmonic mean over directions.", "The distance to the next band is the least at one k-point, among the states within 0.1 eV of the edge.", "Spin–orbit coupling on its heavy atoms can change the masses markedly.", "Coordinates of k are in the reciprocal axes of the conventional cell.", "The remaining notes are on the crystal's structure and ground state.", "r²SCAN puts Cu's and Ag's filled d levels too high, so such a compound's gap is typically 0.6 to 1.1 eV too narrow, and can close."], "caution": "The crystal's structure or ground state is in some doubt; see the notes after the results.", "values": {"electron_mass_mₑ": 0.43, "electron_masses_by_direction_mₑ": {"at 14° from b": 0.31, "at 18° from the normal to the bc plane": 0.41, "at 14° from the normal to the ab plane": 0.8}, "electron_density_of_states_mass_mₑ": 0.69, "effective_density_of_conduction_states_at_300_K_per_cm3": 1.4e+19, "conduction_bottom_at": "near k = (0.05, 0.04, −0.11)", "distance_to_the_next_conduction_band_eV": 0.15, "hole_mass_mₑ": 1.5, "hole_masses_by_direction_mₑ": {"at 5° from the normal to the ac plane": 0.69, "at 8° from a": 2.3, "at 7° from the normal to the ab plane": 8.6}, "hole_density_of_states_mass_mₑ": 2.4, "effective_density_of_valence_states_at_300_K_per_cm3": 9.5e+19, "valence_top_at": "Γ", "distance_to_the_next_valence_band_eV": 0.15}, "structure": {"cell": {"a": 4.691, "b": 4.791, "c": 12.997, "alpha": 90.72, "beta": 89.98, "gamma": 111.44}, "sites": [["Ag", "1a", 0, 0, 0], ["Ag", "1a", -0.0412, 0.8709, 0.2258], ["Ag", "1a", 0.4368, 0.0564, 0.7531], ["Ag", "1a", 0.3983, 0.4223, 0.1491], ["Ag", "1a", 0.7202, 0.3256, 0.5057], ["Au", "1a", 0.2222, 0.5608, 0.8968], ["Au", "1a", 0.2748, 0.5185, 0.6311], ["Au", "1a", 0.2321, 0.5764, 0.3703], ["S", "1a", 0.4575, 0.8755, 0.0335], ["S", "1a", 0.5867, 0.782, 0.4997], ["S", "1a", 0.9972, 0.2244, 0.764], ["S", "1a", 0.8635, 0.3335, 0.2466]], "relaxed_in": "r²SCAN", "starting_structure": "a calculated one from the Materials Project"}, "ground_state": {"method": "r²SCAN", "program": "dft", "energy_above_hull_meV_per_atom": 35, "magnetic_order": "none"}, "notes_on_the_results": {"notes": ["The remaining notes are on the crystal's structure and ground state.", "The crystal's relaxation moved far from the starting structure.", "Started from a learned potential's guess instead, DFT relaxes the crystal into another form, with space group C2 and 23.47 Å³ per atom, which is 18 meV per atom lower, and which the energy above the hull doesn't count.", "Learned potentials relaxed some other structures of this formula and put them higher, and DFT didn't calculate them, so one may still be lower."]}, "run_times": {"this_property": ["r²SCAN single point with band energies, 5 runs (12 atoms, 40 k-points): from 20 s (bands at 109 k-points) to 31 s (bands at 283 k-points) on 16 vCPUs (AMD EPYC), summing to 2.3 min.", "r²SCAN single point with band energies (12 atoms, 40 k-points, bands at 1 k-point): 16 s on 4 vCPUs (AMD EPYC).", "BoltzTraP2, band interpolation and Boltzmann transport (12 atoms, 5 bands, 613 irreducible k-points): 13 s on 4 vCPUs (AMD EPYC).", "Together these used 38 vCPU-minutes."]}}